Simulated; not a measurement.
{"formula": "Y4CoPt3", "space_group": "Pmm2", "property": "Bader charges", "method": {"name": "r²SCAN, with Bader's analysis of the density", "program": "our DFT code", "known_error": "In our tests on over 100 crystals, our DFT code's and VASP's mean charges of an element differed by 0.01 e in the median, and by about 0.3 e at most, in perchlorates, where our DFT code's match a calculation with all the electrons."}, "notes": ["Sites are numbered by element in the order of the structure's list, and are given only where an element's atoms differ by 0.05 e or more.", "A Bader charge is not an oxidation state: in a salt it's usually smaller, and in an alloy it also counts how the atoms share the space.", "Our own script averages the atoms' charges, and gives any maximum of the density on a bond between two like atoms of a non-metal or metalloid to those atoms.", "Electrons between the atoms, as in an electride, count as an atom's unless the density has a maximum there.", "The values leave out spin–orbit coupling.", "The remaining notes are on the crystal's structure and ground state.", "r²SCAN puts the magnetic metals Cr, Fe and Co too low in energy beside many of their compounds, so one that has been made can seem unstable, most of all where that element is among its competing phases.", "r²SCAN can give a metal moments that are too large, or that the real one lacks, and can choose the wrong order."], "structure": {"cell": {"a": 3.862, "b": 4.258, "c": 10.744}, "sites": [["Y", "1a", 0, 0, 0], ["Y", "1b", 0, 0.5, 0.2841], ["Y", "1c", 0.5, 0, 0.5037], ["Y", "1d", 0.5, 0.5, 0.782], ["Pt", "1a", 0, 0, 0.7302], ["Pt", "1b", 0, 0.5, 0.5541], ["Pt", "1c", 0.5, 0, 0.2178], ["Co", "1d", 0.5, 0.5, 0.0748]], "relaxed_in": "r²SCAN", "starting_structure": "a guess, made by putting other elements into a known structure and scaling its cell"}, "values": {"mean_charges_e": {"Y": 1.69, "Co": -1.13, "Pt": -1.87}, "charges_of_unlike_sites_e": {"Y1": 1.61, "Y2": 1.7, "Y3": 1.75, "Y4": 1.69, "Pt1": -1.81, "Pt2": -1.78, "Pt3": -2.03}, "mean_basin_volumes_Å3": {"Y": 15.8, "Pt": 29.8, "Co": 24.1}}, "ground_state": {"method": "r²SCAN", "program": "our DFT code", "energy_above_hull_meV_per_atom": 61, "magnetic_order": "ferromagnetic"}, "run_times": {"this_property": ["Our DFT code, r²SCAN single point with Bader charges (8 atoms, 528 k-points, spin-polarised): 67 s on 16 vCPUs (AMD EPYC)."]}}